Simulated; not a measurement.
{"material": "RuZn₃ on AlN(0001)", "family": "contacts to nitride semiconductors", "design": {"semiconductor": "AlN", "face": "(0001)", "contact": "RuZn3"}, "name": "RuZn₃ on AlN(0001)", "semiconductor": "AlN", "semiconductor_face": "(0001)", "contact": "RuZn3", "contact_structure": "relaxed from COD 7007706", "contact_space_group": "I4/mmm", "spin": "none, so any magnetic order is left out", "terminating_element": null, "segregated_element": null, "method": "Periodic cells of alternating semiconductor and contact, each with two interfaces and its own orientation of the contact, which takes the strain. The learned potential PET-MAD chose each cell's endings and arrangement. Our DFT code then relaxed all but the semiconductor's middle in r²SCAN (PAW, 480 eV). A barrier joins r²SCAN's Fermi level to the bulk's HSE06 band edges through the electrostatic potential in that middle, with spin–orbit coupling in the valence edge. It is the named face's, and the interface energy is the mean of that face's and the opposite one's. The interface energy is against the bulk semiconductor and the strained contact, whose strain energy is the learned potential's, at the chemical potentials given, which are in the middle of any range that is left free, and against the pure element for any added atoms. That with no reservoir has each cell at the potentials that favour it least, of those that the two crystals allow. A relaxation has settled once its forces are under 0.12 eV/Å and the next step promises under 0.03 eV, or once they are under 0.35 eV/Å and two steps have gained under 0.03 eV.", "check_against_measurements": {"summary": "This method failed its comparison with measurements on such contacts. Against published electron barriers of 13 contacts on GaN and AlN, it was 1.16 eV off (root mean square), though studies of n-type and p-type layers differ by more than that among themselves. Within one study, the difference between two contacts was 1.00 eV off, which is worse than the 0.42 eV of predicting none. AlGaN₂, BN, most compounds and interface energies are unchecked. That comparison came before the search was made to favour stoichiometric faces, and a rerun of most of its cases was still worse than predicting none. The calculated gaps of GaN and AlN are 3.15 and 5.61 eV, against a measured 3.43 (Liu et al., MRS Proceedings) and 6.02 (Physical Review B 82, 075208, 2010). So these values are this method's, and aren't known to be a real contact's.", "properties": {}}, "notes": ["with one cell, the barrier is that of the arrangement found, and another search could give a different one", "on this polar face the barrier is rough, as the potential's slope in the semiconductor's middle is followed in a straight line to the face", "every interface is clean and at 0 K; the search lets the outer 3 to 4 Å of each crystal mix, which for a reactive metal can take up most or all of the contact, as that may be only 11 Å thick", "the search is short and can miss the lowest arrangement, and the barriers have no image lowering or band bending", "the k-mesh is shifted to leave out the zone's centre, so states at a band's very edge aren't sampled; a negative barrier means that the Fermi level lies in the band, and its size is rough", "VASP supplied the band edges' small steps from the k-mesh to the true extrema, and the spin–orbit shift", "in choosing the cells, any more or less N than a stoichiometric face has was priced at whichever end of the semiconductor's range of chemical potentials favours it least", "the search could add or remove outer atoms, so the element that meets the contact needn't be the one that usually ends this face"], "electron_barrier_eV": 2.51, "hole_barrier_eV": 3.1, "hse06_band_gap_eV": 5.61, "interface_energy_J_per_m2": 1.68, "interface_energy_with_no_reservoir_J_per_m2": 1.72, "values_are": "means over the cells", "cells_without_a_result": 0, "barrier_standard_error_eV": 0.27, "barrier_standard_error_is": "from the 0.27 eV by which such a contact's cells usually scatter", "chemical_potentials_against_the_elements_eV": {"Al": -1.63, "N": -1.63, "Ru": -0.34, "Zn": -0.11}, "cells": [{"contact_face": "(001)", "contact_strains_percent": [1.6, -2.2], "area_angstrom2": 41.8, "formula": "Al45N45Ru11Zn35", "electron_barrier_eV": 2.51, "hole_barrier_eV": 3.1, "interface_energy_J_per_m2": 1.68, "rough_electron_barrier_at_the_opposite_face_eV": 3.23, "k_mesh": [6, 4, 1], "largest_force_eV_per_angstrom": 0.086, "relaxation_settled": true, "thickest_mixed_layer_angstrom": 0.0, "contact_atoms": 46, "contact_atoms_over_3.6_angstrom_from_the_semiconductors": 36, "structure_from_the_learned_potential": {"lattice_angstrom": [[0.0, 5.38, 0.0], [-7.765, -2.69, 0.0], [1.044, 2.07, 38.274]], "species": ["Ru", "Ru", "Ru", "Zn", "Zn", "Zn", "Zn", "Zn", "Zn", "Zn", "Zn", "N", "N", "N", "N", "N", "Al", "Al", "Al", "Al", "Al", "N", "N", "N", "N", "N", "Al", "Al", "Al", "Al", "Al", "N", "N", "N", "N", "N", "Al", "Al", "Al", "Al", "Al", "N", "N", "N", "N", "N", "Al", "Al", "Al", "Al", "Al", "N", "N", "N", "N", "N", "Al", "Al", "Al", "Al", "Al", "N", "N", "N", "N", "N", "Al", "Al", "Al", "Al", "Al", "N", "N", "N", "N", "N", "Al", "Al", "Al", "Al", "Al", "N", "N", "N", "N", "N", "Al", "Al", "Al", "Al", "Al", "N", "N", "N", "N", "N", "Al", "Al", "Al", "Al", "Al", "Zn", "Zn", "Zn", "Ru", "Ru", "Zn", "Zn", "Zn", "Zn", "Zn", "Zn", "Ru", "Ru", "Ru", "Zn", "Zn", "Zn", "Zn", "Zn", "Zn", "Zn", "Zn", "Zn", "Zn", "Zn", "Zn", "Ru", "Ru", "Ru", "Zn", "Zn", "Zn", "Zn", "Zn", "Zn"], "cartesian_positions_angstrom": [[-3.558, 3.808, -14.241], [-1.121, 1.11, -14.24], [-6.22, 1.6, -14.182], [-3.699, 1.171, -14.062], [-0.98, 3.859, -14.062], [-6.225, -1.178, -14.016], [-7.682, -2.595, -12.221], [-4.754, 2.784, -12.222], [-2.874, -0.302, -12.186], [-1.787, 2.39, -12.184], [-6.208, 0.395, -12.064], [-3.09, -0.01, -10.266], [-4.67, 2.687, -10.257], [-1.571, 2.68, -10.265], [-7.755, 2.687, -10.256], [-6.212, 0.006, -10.206], [-4.648, -0.902, -9.67], [-3.121, 1.781, -9.67], [-1.539, 4.471, -9.67], [-0.011, 1.788, -9.671], [-6.212, 1.812, -9.629], [-1.549, 4.478, -7.778], [-3.11, 1.788, -7.778], [-4.655, -0.898, -7.776], [-0.004, 1.792, -7.776], [-6.212, 1.798, -7.752], [-1.556, 2.686, -7.174], [-6.212, -0.003, -7.175], [-3.104, -0.004, -7.174], [-4.655, 2.691, -7.166], [-0.004, 0.002, -7.166], [-6.212, -0.003, -5.278], [-3.106, -0.001, -5.278], [-4.657, 2.689, -5.272], [-0.002, -0.0, -5.273], [-1.554, 2.688, -5.278], [-0.001, 1.793, -4.679], [-4.659, -0.897, -4.679], [-6.212, 1.791, -4.681], [-1.554, 4.481, -4.679], [-3.105, 1.792, -4.679], [0.0, 1.793, -2.781], [-4.659, -0.897, -2.781], [-6.212, 1.793, -2.781], [-1.553, 4.483, -2.781], [-3.106, 1.793, -2.781], [-6.212, 0.0, -2.193], [-3.106, 0.0, -2.193], [-4.659, 2.69, -2.193], [0.0, 0.0, -2.193], [-1.553, 2.69, -2.193], [-6.212, 0.0, -0.294], [-3.106, 0.0, -0.294], [-4.659, 2.69, -0.294], [0.0, 0.0, -0.294], [-1.553, 2.69, -0.294], [0.0, 1.793, 0.294], [-4.659, -0.897, 0.294], [-6.212, 1.793, 0.294], [-1.553, 4.483, 0.294], [-3.106, 1.793, 0.294], [0.0, 1.793, 2.193], [-4.659, -0.897, 2.193], [-6.212, 1.793, 2.193], [-1.553, 4.483, 2.193], [-3.106, 1.793, 2.193], [-6.212, 0.0, 2.781], [-3.106, 0.0, 2.781], [-4.659, 2.69, 2.781], [0.0, 0.0, 2.781], [-1.553, 2.69, 2.781], [-6.216, -0.002, 4.704], [-3.103, 0.001, 4.676], [-4.662, 2.691, 4.677], [0.0, 0.003, 4.689], [-1.549, 2.688, 4.704], [-0.0, 1.784, 5.282], [-4.648, -0.898, 5.255], [-6.21, 1.8, 5.258], [-1.555, 4.491, 5.258], [-3.118, 1.792, 5.255], [-3.133, 1.8, 7.156], [-4.631, -0.891, 7.157], [-1.557, 4.493, 7.167], [-6.209, 1.804, 7.167], [-7.764, -0.92, 7.248], [-1.596, 2.702, 7.696], [-6.168, 0.013, 7.696], [-3.099, 0.025, 7.768], [-4.667, 2.714, 7.768], [-0.001, 5.318, 7.77], [-1.57, 2.691, 9.594], [-6.198, -0.001, 9.593], [-3.085, 0.068, 9.684], [-4.682, 2.758, 9.683], [-7.765, 2.628, 9.781], [-0.002, 1.781, 9.859], [-4.637, -0.797, 10.339], [-3.131, 1.892, 10.337], [-1.624, 4.417, 10.362], [-6.142, 1.725, 10.361], [-7.765, 0.746, 12.549], [-5.236, 3.316, 12.596], [-2.529, 0.63, 12.594], [-2.585, 3.362, 12.716], [-5.18, 0.67, 12.718], [-1.282, 2.035, 14.453], [-6.482, -0.663, 14.453], [-1.284, 4.727, 14.53], [-6.476, 2.03, 14.534], [-3.873, -0.733, 14.538], [-3.887, 1.955, 14.544], [-2.612, 3.287, 16.395], [-7.766, -1.9, 16.289], [-5.149, 0.571, 16.394], [-7.765, 0.75, 16.473], [-5.197, 3.286, 16.492], [-2.57, 0.616, 16.493], [-1.29, 4.721, 18.374], [-6.477, -0.688, 18.379], [-3.884, 1.949, 18.382], [-1.284, 2.029, 18.379], [-6.475, 2.006, 18.373], [-3.883, -0.743, 18.388], [-2.589, 3.332, 20.239], [-7.761, -2.013, 20.237], [-5.178, 0.616, 20.238], [-7.756, 0.698, 20.418], [-5.174, 3.268, 20.446], [-2.594, 0.654, 20.417], [-3.882, 2.007, 22.308], [-1.284, 4.632, 22.212], [-6.471, -0.66, 22.174], [-3.879, -0.671, 22.18], [-1.301, 1.941, 22.2], [-6.466, 2.016, 22.314]]}, "structure_relaxed_in_r2scan": {"lattice_angstrom": [[0.0, 5.38, 0.0], [-7.765, -2.69, 0.0], [1.04, 2.02, 38.278]], "species": ["Ru", "Ru", "Ru", "Zn", "Zn", "Zn", "Zn", "Zn", "Zn", "Zn", "Zn", "N", "N", "N", "N", "N", "Al", "Al", "Al", "Al", "Al", "N", "N", "N", "N", "N", "Al", "Al", "Al", "Al", "Al", "N", "N", "N", "N", "N", "Al", "Al", "Al", "Al", "Al", "N", "N", "N", "N", "N", "Al", "Al", "Al", "Al", "Al", "N", "N", "N", "N", "N", "Al", "Al", "Al", "Al", "Al", "N", "N", "N", "N", "N", "Al", "Al", "Al", "Al", "Al", "N", "N", "N", "N", "N", "Al", "Al", "Al", "Al", "Al", "N", "N", "N", "N", "N", "Al", "Al", "Al", "Al", "Al", "N", "N", "N", "N", "N", "Al", "Al", "Al", "Al", "Al", "Zn", "Zn", "Zn", "Ru", "Ru", "Zn", "Zn", "Zn", "Zn", "Zn", "Zn", "Ru", "Ru", "Ru", "Zn", "Zn", "Zn", "Zn", "Zn", "Zn", "Zn", "Zn", "Zn", "Zn", "Zn", "Zn", "Ru", "Ru", "Ru", "Zn", "Zn", "Zn", "Zn", "Zn", "Zn"], "cartesian_positions_angstrom": [[-3.581, 3.862, -14.219], [-1.108, 1.155, -14.218], [-6.221, 1.565, -14.182], [-3.687, 1.206, -14.034], [-0.997, 3.894, -14.027], [-6.227, -1.206, -13.999], [-7.674, -2.6, -12.219], [-4.756, 2.788, -12.218], [-2.858, -0.292, -12.171], [-1.799, 2.386, -12.166], [-6.203, 0.407, -12.056], [-3.089, -0.006, -10.24], [-4.668, 2.688, -10.236], [-1.57, 2.684, -10.239], [-7.756, 2.688, -10.236], [-6.211, 0.007, -10.188], [-4.647, -0.901, -9.671], [-3.12, 1.786, -9.665], [-1.539, 4.476, -9.665], [-0.011, 1.789, -9.671], [-6.212, 1.814, -9.63], [-1.549, 4.479, -7.759], [-3.11, 1.789, -7.758], [-4.655, -0.897, -7.76], [-0.004, 1.793, -7.76], [-6.212, 1.798, -7.737], [-1.555, 2.687, -7.174], [-6.212, -0.002, -7.176], [-3.104, -0.003, -7.174], [-4.656, 2.692, -7.166], [-0.003, 0.002, -7.166], [-6.212, -0.002, -5.27], [-3.106, -0.001, -5.27], [-4.657, 2.69, -5.265], [-0.002, 0.0, -5.265], [-1.553, 2.689, -5.27], [0.0, 1.794, -4.683], [-4.659, -0.896, -4.683], [-6.212, 1.793, -4.685], [-1.554, 4.482, -4.683], [-3.105, 1.792, -4.683], [0.0, 1.793, -2.781], [-4.659, -0.897, -2.781], [-6.212, 1.793, -2.781], [-1.553, 4.483, -2.781], [-3.106, 1.793, -2.781], [-6.212, 0.0, -2.193], [-3.106, 0.0, -2.193], [-4.659, 2.69, -2.193], [0.0, 0.0, -2.193], [-1.553, 2.69, -2.193], [-6.212, 0.0, -0.294], [-3.106, 0.0, -0.294], [-4.659, 2.69, -0.294], [0.0, 0.0, -0.294], [-1.553, 2.69, -0.294], [0.0, 1.793, 0.294], [-4.659, -0.897, 0.294], [-6.212, 1.793, 0.294], [-1.553, 4.483, 0.294], [-3.106, 1.793, 0.294], [0.0, 1.793, 2.193], [-4.659, -0.897, 2.193], [-6.212, 1.793, 2.193], [-1.553, 4.483, 2.193], [-3.106, 1.793, 2.193], [-6.212, 0.0, 2.781], [-3.106, 0.0, 2.781], [-4.659, 2.69, 2.781], [0.0, 0.0, 2.781], [-1.553, 2.69, 2.781], [-6.213, 0.002, 4.697], [-3.102, 0.006, 4.674], [-4.662, 2.695, 4.674], [0.0, 0.003, 4.68], [-1.55, 2.691, 4.697], [0.001, 1.784, 5.281], [-4.646, -0.894, 5.265], [-6.211, 1.805, 5.267], [-1.553, 4.495, 5.267], [-3.118, 1.796, 5.265], [-3.133, 1.806, 7.158], [-4.63, -0.884, 7.158], [-1.554, 4.501, 7.167], [-6.209, 1.811, 7.168], [-7.764, -0.923, 7.214], [-1.585, 2.703, 7.699], [-6.178, 0.013, 7.7], [-3.097, 0.031, 7.792], [-4.666, 2.721, 7.791], [0.001, 5.328, 7.803], [-1.552, 2.692, 9.567], [-6.209, 0.002, 9.568], [-3.084, 0.078, 9.696], [-4.68, 2.767, 9.694], [-7.764, 2.639, 9.795], [0.001, 1.794, 9.913], [-4.653, -0.775, 10.35], [-3.109, 1.918, 10.348], [-1.632, 4.404, 10.381], [-6.132, 1.714, 10.381], [-7.769, 0.699, 12.572], [-5.201, 3.271, 12.606], [-2.569, 0.61, 12.609], [-2.562, 3.337, 12.748], [-5.212, 0.633, 12.756], [-1.287, 1.996, 14.498], [-6.494, -0.728, 14.478], [-1.29, 4.709, 14.581], [-6.477, 1.983, 14.601], [-3.878, -0.762, 14.575], [-3.893, 1.926, 14.603], [-2.584, 3.28, 16.382], [-7.77, -1.914, 16.318], [-5.187, 0.493, 16.381], [-7.763, 0.726, 16.546], [-5.187, 3.228, 16.548], [-2.589, 0.601, 16.546], [-1.295, 4.696, 18.41], [-6.476, -0.722, 18.407], [-3.886, 1.909, 18.407], [-1.295, 2.006, 18.404], [-6.471, 1.972, 18.411], [-3.887, -0.783, 18.409], [-2.593, 3.29, 20.275], [-7.763, -2.01, 20.266], [-5.178, 0.569, 20.267], [-7.759, 0.718, 20.443], [-5.185, 3.213, 20.466], [-2.591, 0.607, 20.433], [-3.886, 1.962, 22.322], [-1.293, 4.616, 22.253], [-6.482, -0.691, 22.19], [-3.882, -0.715, 22.201], [-1.305, 1.924, 22.221], [-6.474, 1.986, 22.348]]}}], "run_times": ["structure search with the learned potential PET-MAD (136 atoms): 644 s on 16 vCPUs (Intel Xeon).", "r²SCAN relaxation in our DFT code (136 atoms): 242 s on 16 vCPUs (Intel Xeon).", "r²SCAN single point in our DFT code (136 atoms): 821 s on 16 vCPUs (Intel Xeon)."]}